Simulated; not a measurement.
{"formula": "In4AsP3", "space_group": "Amm2", "property": "surface energy and band edges", "of": {"face": "(0 1 1)", "terminations": ["2 In, with AsP at 0.88 Å beneath it as cut", "2 P, with 2 In at 0.83 Å beneath it as cut"]}, "method": {"name": "r²SCAN+rVV10 on a slab", "program": "dft"}, "notes": ["The cut breaks 6.6 In–P (2.55 Å) bonds per nm², for the two new faces together.", "The slab's two sides differ, so its energy and stress are their means, and any pair of numbers is in the order of the terminations.", "The slab is bare and stoichiometric. A learned potential (PET-OMat) chose its cut."], "caution": "Some of these results are doubtful; see the notes after them.", "structure": {"cell": {"a": 4.195, "b": 8.392, "c": 11.87}, "sites": [["In", "2a", 0, 0, 0], ["In", "2a", 0, 0, 0.4955], ["In", "4e", 0.5, 0.2456, 0.2438], ["As", "2b", 0.5, 0, 0.8704], ["P", "2b", 0.5, 0, 0.371], ["P", "4d", 0, 0.2493, 0.6208]], "relaxed_in": "r²SCAN+rVV10", "starting_structure": "a calculated one from the Materials Project", "slab": {"atoms": 24, "thickness_A": 20.6, "surface_cell": {"a": 4.2, "b": 7.27, "gamma": 90.0}}}, "values": {"mean_surface_energy_J_per_m2": null, "ionisation_energy_eV": null, "electron_affinity_eV": null}, "ground_state": {"method": "r²SCAN+rVV10", "program": "dft", "energy_above_hull_meV_per_atom": 4, "magnetic_order": "none"}, "notes_on_the_results": {"notes": ["As cut, the slab seems to have an electric field inside, from a polar cut or from charge that passes between its sides, and it wasn't relaxed. Another termination of this face needn't have one. Such a field tilts a slab's levels, and makes its energy depend on its thickness. So its figures are unreliable, and none is given as a value.", "The remaining notes are on the crystal's structure and ground state.", "At its size, the gap in r²SCAN+rVV10 is typically 20 to 40% too narrow, by our tests, and can be under half the real one."], "on_the_method": {"known_error": "None applies, since it gives no value."}}, "run_times": {"this_property": ["The learned potential PET-OMat, first guess at the structure, which DFT may not use (8 atoms): 8 s on 4 vCPUs (AMD EPYC).", "The learned potential PET-OMat, screening and relaxations of candidate slabs, 4 runs (at most 128 atoms): from 24 s (1 face) to 4.1 min (13 faces) on 16 vCPUs, summing to 6.9 min.", "r²SCAN+rVV10 single point, 25 runs: from 15 s (16 atoms, 96 k-points) to 2.6 min (64 atoms, 49 k-points, cell with vacuum) on 16 vCPUs (AMD EPYC), summing to 22 min.", "r²SCAN+rVV10 single point, 5 runs: from 13 s (8 atoms, 144 k-points) to 36 s (24 atoms, 8 k-points, cell with vacuum) on 4 vCPUs (AMD EPYC), summing to 1.8 min.", "r²SCAN+rVV10 relaxation in a fixed cell, 8 runs (cell with vacuum): from 26 s (24 atoms, 12 k-points, 5 steps) to 58 s (40 atoms, 12 k-points, 6 steps) on 16 vCPUs (AMD EPYC), summing to 5.2 min.", "r²SCAN+rVV10 single point with band energies, 4 runs (cell with vacuum): from 53 s (40 atoms, 16 k-points, bands at 13 k-points) to 99 s (64 atoms, 16 k-points, bands at 16 k-points) on 16 vCPUs (AMD EPYC), summing to 5.1 min.", "r²SCAN+rVV10 single point with band energies, 2 runs (8 atoms, bands at 1 k-point): 10 s (105 k-points) and 11 s (96 k-points) on 4 vCPUs (AMD EPYC).", "HSE06 single point with band energies (8 atoms, 105 k-points, bands at 1 k-point): 27 s on 16 vCPUs (AMD EPYC).", "HSE06 single point, 4 runs (cell with vacuum): from 5.2 min (24 atoms, 9 k-points) to 37 min (48 atoms, 4 k-points) on 16 vCPUs (AMD EPYC), summing to 78 min.", "Together these used 31 vCPU-hours.", "These runs were for 7 cuts of its faces together."]}}